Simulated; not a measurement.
{"formula": "Sr2SmCu2TaO8", "space_group": "P4/mmm", "property": "orbital make-up of the electronic states", "method": {"name": "r²SCAN+U (U = 3 eV on Cu), with Löwdin's projections of the states", "program": "our DFT code", "known_error": "In our tests on eleven compounds of Cr to Ni, VASP's U, which acts on other orbitals than our DFT code's, gave the d states 1 to 9 points more of the valence edge, in one made the lowest empty state another band's, and moved the d states' centre up by up to 0.4 eV and the anion's p down by up to 0.6 in the five where those were compared, while another choice of orbitals often changes a share by 10 to 60% of itself."}, "notes": ["Our DFT code projects the states on free atoms' orbitals, made orthogonal by Löwdin's method, and our own script averages over energy, so counts and shares are approximate.", "A shell's centre is the mean energy of the middle 80% of its filled states, over all its element's atoms, and its marks are the means around their 10% and 90% points. Its count includes its share of the bonds, so a formally empty shell has one too.", "What a shell has below the lowest energy that is counted, as in the 2s bands of N, O and F, is left out, so its count can be short.", "Energies are from the valence-band top, and states are counted down to −12 eV. A shell may have gaps between its marks, so its centre is a mean and needn't be a level. Weight in a distant band can pull a mark far out, and the centre too.", "The U lowers the filled states of the shell that it acts on and raises the empty ones, so these figures depend on its size.", "The shares of the highest filled and the lowest empty state are means over any states that are degenerate with them. Those within 0.3 eV can differ, since a flatter band nearby can outweigh that state.", "The rest of the states lies in shells that aren't named, such as most elements' outer s, or in no orbital, as between the atoms. Most metals' empty p shells aren't projected on, so their neighbours' counts and shares take in part of that weight.", "The empty d shell of Sr is projected on for the shares, and not for the counts.", "The d shells of Sr and Sm are wide enough to take in part of the neighbours' states, so their weight in the filled states can be too high.", "These states are calculated without spin–orbit coupling, which would split Ta 5d.", "The remaining notes are on the crystal's structure and ground state.", "A real form can lie above another if it is made at high pressure or temperature. DFT can also misrank two forms, as r²SCAN puts rutile above anatase, and hcp Co above bcc.", "Sm is calculated as trivalent, with its 4f electrons held in the core, so their moment and levels are left out. Its PAW file is pslibrary's, regenerated with an added f projector that was set by agreement with VASP.", "Sm's empty 4f level may really lie below the conduction band, and narrow the gap.", "VASP's runs for spin–orbit coupling didn't start from the ground state's filling of the orbitals, and with a U they may have ended in others.", "In our tests on ten oxides and oxychlorides of divalent Cu, the gap in r²SCAN with a U missed measured ones by 0.4 eV on average, and was from 1.0 too narrow to 0.4 too wide.", "The ground state's values with spin–orbit coupling are our DFT code's without it, plus the changes that VASP finds in r²SCAN+U, since our DFT code can't add it with our PAW files that hold 4f electrons in the core.", "r²SCAN+U can choose the wrong magnetic order, or give one to a crystal that really has none."], "caution": "The crystal's structure or ground state is in some doubt; see the notes after the results.", "structure": {"cell": {"a": 3.91, "c": 11.632}, "sites": [["Sr", "2g", 0, 0, 0.2995], ["Sm", "1a", 0, 0, 0], ["Cu", "2h", 0.5, 0.5, 0.143], ["Ta", "1d", 0.5, 0.5, 0.5], ["O", "2e", 0, 0.5, 0.5], ["O", "2h", 0.5, 0.5, 0.3314], ["O", "4i", 0, 0.5, 0.1283]], "relaxed_in": "r²SCAN+U (U = 3 eV on Cu)", "starting_structure": "a calculated one from the Materials Project"}, "values": {"filled_shells": {"Sm 5d": {"electrons_per_atom": 1.3, "centre_eV": -3.08, "lower_mark_eV": -5.3, "upper_mark_eV": -1.4}, "Cu 3d": {"electrons_per_atom": 9.2, "centre_eV": -3.53, "lower_mark_eV": -5.3, "upper_mark_eV": -1.2}, "Ta 5d": {"electrons_per_atom": 2.4, "centre_eV": -4.61, "lower_mark_eV": -6.2, "upper_mark_eV": -2.6}, "O 2p": {"electrons_per_atom": 5.1, "centre_eV": -2.71, "lower_mark_eV": -5.2, "upper_mark_eV": -0.9}}, "shares_within_0.3_eV_of_the_valence_band_top_percent": {"O 2p": 70, "Cu 3d": 25, "the rest": 4}, "shares_within_0.3_eV_of_the_conduction_band_bottom_percent": {"Cu 3d": 67, "O 2p": 19, "Sm 5d": 1, "the rest": 13}, "shares_of_the_highest_filled_state_percent": {"O 2p": 75, "Cu 3d": 22, "Sm 5d": 1, "the rest": 3}, "shares_of_the_lowest_empty_state_percent": {"Cu 3d": 70, "O 2p": 14, "Sm 5d": 1, "the rest": 15}}, "ground_state": {"method": "r²SCAN+U", "program": "our DFT code", "energy_above_hull_meV_per_atom": 19, "magnetic_order_without_4f_moments": "antiferromagnetic"}, "notes_on_the_results": {"notes": ["The remaining notes are on the crystal's structure and ground state.", "The crystal lies 19 meV per atom above another structure of this formula, one from the Materials Project in space group I4/mcm.", "The electrons with a U may settle in several states, and this is the lowest that a search found in this cell."]}, "run_times": {"this_property": ["Our DFT code, r²SCAN+U single point with density of states, 2 runs (28 atoms, 75 k-points, 500-point k-mesh for the density of states, spin-polarised): 70 to 85 s each on 16 vCPUs (AMD EPYC).", "Of these, the runs added for the analysis of the shells (methods run: r²SCAN+U) used 23 vCPU-minutes.", "Of these, the runs added for the analysis of the band edges (methods run: r²SCAN+U) used 19 vCPU-minutes.", "A calculation may also rest on runs that weren't added for it."]}}